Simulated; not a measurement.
{"formula": "YPt4Zn2Al", "space_group": "R-3m", "property": "plasma frequency and Fermi velocity", "method": {"name": "r²SCAN", "program": "The DFT code and BoltzTraP2 26.3.1", "known_error": "In our tests on 28 metals, its plasma frequencies missed the measured ones by 13% in the median and were mostly too high, most of all in the magnets Fe and FeSn, at 1.7 and 2.6 times the measured."}, "notes": ["BoltzTraP2 interpolated the bands from 438 irreducible k-points. The sums over the Fermi surface are at 300 K, without spin–orbit coupling. The plasma frequency is Drude's, unscreened. All electrons are taken to have one mean free path λ, which isn't calculated. Correlations that make electrons heavier are left out."], "values": {"plasma_frequency_eV": 5.32, "rms_fermi_velocity_1e5_m_per_s": 6.84, "resistivity_times_mean_free_path_1e-16_ohm_m2": 13.1, "lowest_plasma_frequency_eV": 4.59, "highest_plasma_frequency_eV": 5.65, "resistivity_times_mean_free_path_along_best_axis_1e-16_ohm_m2": 11.6, "resistivity_times_mean_free_path_along_worst_axis_1e-16_ohm_m2": 17.3}, "structure": {"cell": {"a": 4.326, "c": 24.384}, "sites": [["Y", "3a", 0, 0, 0], ["Pt", "6c", 0, 0, 0.1328], ["Pt", "6c", 0, 0, 0.4001], ["Zn", "6c", 0, 0, 0.2469], ["Al", "3b", 0, 0, 0.5]], "relaxed_in": "r²SCAN", "starting_structure": "a calculated one from the Alexandria database"}, "ground_state": {"method": "r²SCAN", "program": "dft", "energy_above_hull_meV_per_atom": 73, "magnetic_order": "none"}, "notes_on_the_results": {"notes": ["The plasma frequency is 5.65 eV in the ab plane and 4.59 along c, with a root mean square of 5.32. On their own k-mesh, these sums have 0.38 states per eV and atom at the Fermi level.", "The resistivity times λ is 11.6 × 10⁻¹⁶ Ω m² in the ab plane and 17.3 along c, with a harmonic mean of 13.1."]}, "run_times": {"this_property": ["r²SCAN single point with band energies, 2 runs (8 atoms, 392 k-points): 12 s (bands at 66 k-points) and 19 s (bands at 169 k-points) on 4 vCPUs (AMD EPYC).", "r²SCAN single point with band energies, 3 runs (8 atoms, 392 k-points): from 11 s (bands at 320 k-points) to 12 s (bands at 438 k-points) on 16 vCPUs (AMD EPYC), summing to 34 s.", "BoltzTraP2, band interpolation and Boltzmann transport, 3 runs (8 atoms, 4 bands): from 8 s (66 irreducible k-points) to 9 s (438 irreducible k-points) on 4 vCPUs (AMD EPYC), summing to 26 s.", "Together these used 13 vCPU-minutes."]}}